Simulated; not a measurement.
{"formula": "Sc3RhZn3Ge2", "space_group": "P-62m", "property": "orbital make-up of the electronic states", "method": {"name": "r²SCAN, with Löwdin's projections of the states", "program": "our DFT code", "known_error": "In our tests on 61 crystals, our DFT code and VASP agreed within 0.05 eV on a centre and 1 point on a share nine times in ten, but another choice of orbitals often changes a share by 10 to 60% of itself, and typically moves a centre by 0.1 eV, or by 0.3 for an early metal's d and 0.7 for a metal's p."}, "notes": ["Our DFT code projects the states on free atoms' orbitals, made orthogonal by Löwdin's method, and our own script averages over energy, so counts and shares are approximate.", "A shell's centre is the mean energy of the middle 80% of its filled states, over all its element's atoms, and its marks are the means around their 10% and 90% points. Its count includes its share of the bonds, so a formally empty shell has one too.", "In our tests against measurement (in arXiv:1505.05245 and arXiv:2007.11150), r²SCAN put the d states of Zn and Cd 1.6 to 3.2 eV too high.", "Energies are from the Fermi level, and states are counted down to −12 eV, or −17 for Sc 3d, Zn 3d, Ge 4s and Ge 4p. A shell may have gaps between its marks, so its centre is a mean and needn't be a level. Weight in a distant band can pull a mark far out, and the centre too.", "Densities of states are of both spins, and are converged to about 5%, except beside narrow peaks and in dips. Those at the Fermi level are averaged over about 0.1 eV, so beside a steep edge they take in its tail.", "The rest of the states lies in shells that aren't named, such as most elements' outer s, or in no orbital, as between the atoms. Most metals' empty p shells aren't projected on, so their neighbours' counts and shares take in part of that weight.", "The d shell of Sc is wide enough to take in part of the neighbours' states, so its weight in the filled states and at the Fermi level can be too high."], "structure": {"cell": {"a": 6.639, "c": 4.027}, "sites": [["Sc", "3f", 0.4094, 0, 0], ["Rh", "1a", 0, 0, 0], ["Zn", "3g", 0.7586, 0, 0.5], ["Ge", "2d", "1/3", "2/3", 0.5]], "relaxed_in": "r²SCAN", "starting_structure": "a guess, made by putting other elements into another crystal's structure, and relaxing or resizing it with learned potentials"}, "values": {"filled_shells": {"Sc 3d": {"electrons_per_atom": 1.9, "centre_eV": -2.0, "lower_mark_eV": -6.0, "upper_mark_eV": -0.3}, "Rh 4d": {"electrons_per_atom": 8.7, "centre_eV": -2.29, "lower_mark_eV": -4.0, "upper_mark_eV": -1.2}, "Zn 3d": {"electrons_per_atom": 9.9, "centre_eV": -7.29, "lower_mark_eV": -7.6, "upper_mark_eV": -7.0}, "Ge 4s": {"electrons_per_atom": 1.5, "centre_eV": -8.98, "lower_mark_eV": -10.2, "upper_mark_eV": -4.5}, "Ge 4p": {"electrons_per_atom": 3.7, "centre_eV": -2.8, "lower_mark_eV": -5.9, "upper_mark_eV": -1.0}}, "states_at_the_fermi_level_per_eV_per_atom": 0.47, "mean_states_per_eV_per_atom_in_ranges_from_the_fermi_level": {"−1.5 to 0 eV": 0.54, "−0.3 to 0 eV": 0.44, "0 to 0.3 eV": 0.44, "0 to 1.5 eV": 0.41}, "shares_at_the_fermi_level_percent": {"Sc 3d": 48, "Ge 4p": 12, "Rh 4d": 9, "Zn 3d": 1, "the rest": 29}, "states_at_the_fermi_level_per_eV_per_atom_of_its_element": {"Sc 3d": 0.68, "Rh 4d": 0.39, "Zn 3d": 0.016, "Ge 4s": 0.008, "Ge 4p": 0.25}}, "ground_state": {"method": "r²SCAN", "program": "our DFT code", "energy_above_hull_meV_per_atom": 1, "magnetic_order": "none"}, "notes_on_the_results": {"notes": ["Within 1.5 eV of the Fermi level the density of states, per eV and atom and averaged over about 0.1 eV, is highest (0.98) at the upper end of that range. Within 1.5 eV of the Fermi level it is lowest (0.28) at +0.90 eV."]}, "run_times": {"this_property": ["Our DFT code, r²SCAN single point with density of states (9 atoms, 324 k-points, 2,304-point k-mesh for the density of states): 22 s on 16 vCPUs (AMD EPYC)."]}}